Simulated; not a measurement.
{"formula": "LaMo2SbO9", "space_group": "C2/c", "property": "surface energy and band edges", "of": {"face": "(0 1 0)", "termination": "2 Sb, with 2 O at 0.47 Å, 2 O at 1.01 Å and 6 O at 1.45 Å beneath it as cut"}, "method": {"name": "r²SCAN on a slab, with HSE06 for the band edges that are marked so", "program": "dft", "known_error": "In our tests on ten faces, ionisation energies were on average 0.4 eV off in HSE06 and 0.8 in r²SCAN, and up to 1.1 and 1.7 too low (MgO), and seven faces' affinities 0.3 and 0.4 eV off on average, and up to 0.9 and 1.2; the surface energy is untested."}, "notes": ["The cut isn't flat, but goes round some atoms.", "The cut breaks 3.3 La–O (2.51 Å) and 3.3 Sb–O (2.08 Å) bonds per nm², for the two new faces together.", "The slab is bare and stoichiometric. A learned potential (PET-OMat) chose its cut and starting positions, from which r²SCAN relaxed it, with its middle held. A reconstruction may have been missed.", "The values leave out spin–orbit coupling.", "The remaining notes are on the crystal's structure and ground state.", "In a wide-gap oxide of Ti, V, Nb, Ta, Mo or W, the gap in r²SCAN is typically 0 to 15% below the measured edge of absorption, by our tests."], "values": {"surface_energy_J_per_m2": 0.4, "ionisation_energy_eV": 6.51, "electron_affinity_eV": 2.98, "ionisation_energy_hse06_eV": 6.97, "electron_affinity_hse06_eV": 2.65, "gap_at_face_eV": 3.53, "tensile_surface_stress_averaged_over_directions_N_per_m": -0.1, "outer_atoms_move_out_from_slab_middle_A": {"Sb": -0.17}}, "structure": {"cell": {"a": 13.22, "b": 14.628, "c": 11.025, "beta": 123.44}, "sites": [["La", "4e", 0, 0.1233, 0.25], ["La", "4e", 0, 0.676, 0.25], ["Mo", "8f", 0.1553, 0.1054, 0.0285], ["Mo", "8f", 0.2487, 0.1861, 0.6981], ["Sb", "8f", 0.1337, 0.4872, 0.5378], ["O", "8f", 0.0179, 0.4439, 0.5985], ["O", "8f", 0.0776, 0.0192, 0.9018], ["O", "8f", 0.0879, 0.2105, 0.9456], ["O", "8f", 0.1256, 0.2623, 0.2847], ["O", "8f", 0.1444, 0.0862, 0.1792], ["O", "8f", 0.1431, 0.1588, 0.5165], ["O", "8f", 0.1824, 0.2634, 0.7563], ["O", "8f", 0.1915, 0.4083, 0.9286], ["O", "8f", 0.202, 0.4189, 0.1944]], "relaxed_in": "r²SCAN", "starting_structure": "a calculated one from the Materials Project", "slab": {"atoms": 156, "thickness_A": 21.9, "surface_cell": {"a": 11.02, "b": 11.65, "gamma": 108.7}}}, "ground_state": {"method": "r²SCAN", "program": "dft", "energy_above_hull_meV_per_atom": 0, "magnetic_order": "none"}, "run_times": {"this_property": ["The learned potential PET-OMat, first guess at the structure, which DFT may not use (52 atoms): 20 s on 4 vCPUs (AMD EPYC).", "The learned potential PET-OMat, screening and relaxations of candidate slabs, 4 runs: from 4.0 min (at most 128 atoms, 1 face) to 20 min (at most 128 atoms, 9 faces) on 16 vCPUs (AMD EPYC), summing to 48 min.", "r²SCAN relaxation in a fixed cell, 5 runs (4 k-points, cell with vacuum): from 83 s (104 atoms, 10 steps) to 4.1 min (156 atoms, 15 steps) on 16 vCPUs, summing to 12 min.", "r²SCAN relaxation in a fixed cell (104 atoms, 4 k-points, cell with vacuum, 8 steps): 6 s on one H100 GPU.", "r²SCAN single point, 5 runs: from 23 s (52 atoms, 16 k-points) to 4.5 min (104 atoms, 4 k-points, cell with vacuum) on 4 vCPUs (Intel Xeon), summing to 11 min.", "r²SCAN single point, 5 runs (cell with vacuum): from 28 s (104 atoms, 2 k-points) to 2.0 min (156 atoms, 9 k-points) on 16 vCPUs (AMD EPYC), summing to 6.0 min.", "r²SCAN single point (104 atoms, 9 k-points, cell with vacuum): 5 s on one H100 GPU.", "r²SCAN single point with band energies, 5 runs: from 10 s (52 atoms, 9 k-points, bands at 1 k-point) to 4.4 min (156 atoms, 9 k-points, bands at 14 k-points, cell with vacuum) on 16 vCPUs (AMD EPYC), summing to 12 min.", "HSE06 single point with band energies (52 atoms, 9 k-points, bands at 2 k-points): 44 s on 32 vCPUs (AMD EPYC).", "HSE06 single point, 2 runs (104 atoms, cell with vacuum): 3.5 min (2 k-points) and 5.3 min (4 k-points) on 16 vCPUs (AMD EPYC).", "Together these used 24 vCPU-hours and 11 s of an H100.", "These runs were for 3 cuts of its faces together."]}}